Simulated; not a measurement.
{"formula": "Li2Cu2PuSe4", "space_group": "C2/m", "property": "relaxed structure and formation energy", "method": {"name": "r²SCAN", "program": "dft", "known_error": "On compounds of Pa to Cm in our tests, with or without rVV10, it missed over 50 measured formation enthalpies by 0.07 to 0.08 eV per atom and 147 volumes by 2.2% on average."}, "notes": ["A learned potential took the relaxation's first steps, and DFT finished it. No distortion of lower symmetry was looked for, except any that an order of spins or orbitals brings, so the crystal may be unstable against one.", "The values with spin–orbit coupling rest on a further run, with no atom moved and the spins started along c. All the others leave it out. With Pa to Cm we haven't tested the coupling's effect on the formation energy against measurement, and it can differ much between functionals and between programs.", "The hull is built from a list of measured and predicted phases of these elements, in the same method. Most of those were relaxed by a learned potential and then loosely by DFT, which in a few left the potential's cell as it was.", "In our tests the cohesive energies of 22 transition metals missed by 0.4 eV per atom on average, and a compound carries its elements' errors in proportion.", "In our tests the cohesive energies of Th to Cm missed by up to 1 eV per atom.", "The density takes Pu's mass number as 244.", "The states at the Fermi level are averaged over about 0.1 eV.", "A label such as Se1 counts that element's sites, in the structure's order.", "Our list of phases has no other structure of this formula, so none was compared.", "A partly filled 5f shell has several states in r²SCAN, and a calculation can end in one that is up to 0.1 eV per atom above the lowest, with another gap and another ranking of the magnetic orders.", "The moments on plutonium are the spins alone, without the orbital moment, which opposes the spin and is usually as large or larger. The real moments on plutonium, and their order, may be quite different, or they may vanish. With five 5f electrons plutonium's real moment is about 1 μB at most, and with six it is zero, so a larger spin here doesn't mean a larger real moment.", "Plutonium has no stable isotope, so this crystal is radioactive.", "r²SCAN puts the filled 5f levels of plutonium too high and the empty ones too low, which can close a gap.", "Its two gaps alone don't show whether spin–orbit coupling has inverted the bands.", "r²SCAN can give a metal moments that are too large, or that the real one lacks, and can choose the wrong order."], "structure": {"cell": {"a": 14.534, "b": 3.915, "c": 7.684, "beta": 121.15}, "sites": [["Li", "4i", 0.1387, 0, 0.5492], ["Cu", "4i", 0.3173, 0, 0.0142], ["Pu", "2a", 0, 0, 0], ["Se", "4i", 0.2283, 0, 0.2182], ["Se", "4i", 0.4923, 0, 0.7264]], "relaxed_in": "r²SCAN", "before_relaxation": {"source": "a calculated one from the Alexandria database", "space_group": "C2/m", "cell": {"a": 14.639, "b": 3.925, "c": 7.584, "beta": 121}, "sites": [["Li", "4i", 0.1319, 0, 0.5669], ["Cu", "4i", 0.3183, 0, 0.0182], ["Pu", "2a", 0, 0, 0], ["Se", "4i", 0.2262, 0, 0.22], ["Se", "4i", 0.4912, 0, 0.7227]]}}, "values": {"formation_energy_eV_per_atom": -1.075, "energy_above_hull_meV_per_atom": 21, "cohesive_energy_eV_per_atom": 3.77, "band_gap_eV": 0.0, "states_at_fermi_level_per_eV_per_atom": 0.31, "unenhanced_sommerfeld_coefficient_mJ_per_K2_per_mol_of_atoms": 0.72, "density_g_per_cm3": 6.22, "volume_Å3_per_atom": 20.79, "magnetic_order": "antiferromagnetic", "kind_of_order_is_decided_in_this_method": true, "net_moment_μB_per_formula_unit": 0.0, "formation_energy_with_spin_orbit_eV_per_atom": -1.07, "band_gap_with_spin_orbit_eV": 0.1, "dimensions_of_bonding": 3, "is_polar": false, "nearest_neighbours_Å": {"Cu–Se": 2.43, "Li–Se": 2.68, "Pu–Se": 2.83}, "neighbours": {"Li": "4 Se (2 at 2.68 and 2 at 2.79 Å) [LiSe₄ square]", "Cu": "4 Se (1 at 2.43 and 3 at 2.50 Å), 2 Cu at 2.70 Å, 1 Li at 3.15 Å and 2 Pu at 3.35 Å [CuSe₄ tetrahedron, angles 103 to 115°]", "Pu": "6 Se (4 at 2.83 and 2 at 2.84 Å) and 4 Cu at 3.35 Å [PuSe₆ octahedron]", "Se1": "3 Cu at 2.50 Å, 2 Li at 2.68 Å and 1 Pu at 2.84 Å", "Se2": "1 Cu at 2.43 Å, 2 Li at 2.79 Å and 2 Pu at 2.83 Å"}, "shortest_distances_of_other_pairs_Å": {"Li–Pu": 3.62, "Li–Li": 3.7, "Pu–Pu": 3.92}, "lowest_mixture_of_other_formulas": [{"formula": "Li2Se", "space_group": "Fm-3m", "share_of_atoms": 0.333, "formation_energy_eV_per_atom": -1.429, "structure_is_from": "the Materials Project"}, {"formula": "Cu3Se2", "space_group": "P-42_1m", "share_of_atoms": 0.278, "formation_energy_eV_per_atom": -0.191, "structure_is_from": "the Materials Project"}, {"formula": "Pu2Se3", "space_group": "Pnma", "share_of_atoms": 0.278, "formation_energy_eV_per_atom": -1.955, "structure_is_from": "the Materials Project"}, {"formula": "CuSe", "space_group": "P-3m1", "share_of_atoms": 0.111, "formation_energy_eV_per_atom": -0.203, "structure_is_from": "our own calculations"}], "energy_above_that_mixture_meV_per_atom": 21}, "notes_on_the_results": {"notes": ["Through its 4 Se, Li shares edges with 2 Li, 1 Cu and 1 Pu, and corners with 6 Cu and 4 Pu. Through its 4 Se, Cu shares edges with 1 Li, 2 Cu and 2 Pu, and corners with 6 Li, 2 Cu (Cu–Se–Cu 103°) and 1 Pu. Through its 6 Se, Pu shares edges with 2 Li, 4 Cu and 2 Pu, and corners with 8 Li and 2 Cu.", "The formation energy is relative to bcc Li, fcc Cu, distorted δ-Pu (not its usual form, antiferromagnetic in r²SCAN, unlike the real metal) and trigonal Se."]}, "run_times": {"relaxation_and_ground_state": ["The learned potential PET-OMat, first guess at the structure, which DFT may not use (9 atoms): 7 s on 4 vCPUs (Intel Xeon).", "r²SCAN single point (9 atoms, 48 k-points, spin-polarised): 44 s on 4 vCPUs (AMD EPYC).", "r²SCAN single point, 14 runs (spin-polarised): from 13 s (9 atoms, 189 k-points, light settings) to 4.9 min (36 atoms, 60 k-points, light settings) on 16 vCPUs, summing to 19 min.", "r²SCAN relaxation (9 atoms, 225 k-points, spin-polarised, 8 steps): 2.4 min on 16 vCPUs (Intel Xeon).", "r²SCAN single point with band energies (18 atoms, 294 k-points, bands at 177 k-points, spin-polarised): 4.7 min on 16 vCPUs (Intel Xeon).", "r²SCAN single point with density of states (18 atoms, 54 k-points, 432-point k-mesh for the density of states, spin-polarised): 71 s on 16 vCPUs (Intel Xeon).", "r²SCAN+SOC single point with density of states (18 atoms, 54 k-points, 432-point k-mesh for the density of states): 42 min on 16 vCPUs (Intel Xeon).", "r²SCAN+SOC single point with band energies, 2 runs (18 atoms, 54 k-points): 11 min (bands at 12 k-points) and 39 min (with a search for the band edges over many further k-points) on 16 vCPUs (AMD EPYC).", "Together these used 32 vCPU-hours."]}}